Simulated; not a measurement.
{"formula": "Ag2ZnSiS4", "space_group": "Pc", "property": "surface energy and band edges", "of": {"face": "(1 0 0)", "terminations": ["Ag, with S at 0.77 Å beneath it as cut", "S, with Zn at 0.37 Å beneath it as cut"]}, "method": {"name": "r²SCAN on a slab", "program": "dft"}, "notes": ["The cut breaks 9.0 Ag–S (2.51 to 2.62 Å) and 3.0 Zn–S (2.33 Å) bonds per nm², for the two new faces together.", "The slab's two sides differ, so its energy and stress are their means, and any pair of numbers is in the order of the terminations.", "The slab is bare and stoichiometric. A learned potential (PET-OMat) chose its cut.", "The remaining notes are on the crystal's structure and ground state.", "r²SCAN puts Cu's and Ag's filled d levels too high, so such a compound's gap is typically 0.6 to 1.1 eV too narrow, and can close."], "caution": "Some of these results are doubtful; see the notes after them.", "values": {"mean_surface_energy_J_per_m2": null, "ionisation_energy_eV": null, "electron_affinity_eV": null}, "structure": {"cell": {"a": 6.427, "b": 6.551, "c": 10.162, "beta": 128.79}, "sites": [["Ag", "2a", 0, 0.1533, 0], ["Ag", "2a", 0.2337, 0.3202, 0.7472], ["Zn", "2a", 0.7421, 0.3143, 0.2419], ["Si", "2a", 0.4978, 0.1838, 0.4949], ["S", "2a", 0.1528, 0.1996, 0.4813], ["S", "2a", 0.4096, 0.3156, 0.2731], ["S", "2a", 0.6123, 0.1267, 0.0072], ["S", "2a", 0.8165, 0.3403, 0.7187]], "relaxed_in": "r²SCAN", "starting_structure": "a calculated one from the Materials Project", "slab": {"atoms": 64, "thickness_A": 20.0, "surface_cell": {"a": 6.55, "b": 10.16, "gamma": 90.0}}}, "ground_state": {"method": "r²SCAN", "program": "dft", "energy_above_hull_meV_per_atom": 0, "magnetic_order": "none"}, "notes_on_the_results": {"notes": ["As cut, the slab has an electric field inside, from a polar cut or from charge that passes between its sides, and it wasn't relaxed. Another termination of this face needn't have one. Such a field tilts a slab's levels, and makes its energy depend on its thickness. So its figures are unreliable, and none is given as a value."], "on_the_method": {"known_error": "None applies, since it gives no value."}}, "run_times": {"this_property": ["The learned potential PET-OMat, screening and relaxations of candidate slabs, 4 runs (at most 128 atoms): from 53 s (1 face) to 9.4 min (16 faces) on 16 vCPUs (AMD EPYC), summing to 15 min.", "r²SCAN relaxation in a fixed cell, 4 runs (cell with vacuum): from 54 s (32 atoms, 9 k-points, 5 steps) to 19 min (128 atoms, 4 k-points, 8 steps) on 16 vCPUs (AMD EPYC), summing to 32 min.", "r²SCAN single point, 16 runs: from 19 s (32 atoms, 12 k-points, cell with vacuum) to 11 min (144 atoms, 4 k-points, cell with vacuum) on 16 vCPUs, summing to 51 min.", "r²SCAN single point, 6 runs: from 12 s (16 atoms, 48 k-points) to 30 s (32 atoms, 20 k-points) on 4 vCPUs (AMD EPYC), summing to 1.7 min.", "r²SCAN single point (144 atoms, 18 k-points, cell with vacuum): 16 min on 32 vCPUs (AMD EPYC).", "r²SCAN single point with band energies, 2 runs (cell with vacuum): 94 s (48 atoms, 12 k-points, bands at 20 k-points) and 32 min (128 atoms, 4 k-points, bands at 14 k-points) on 16 vCPUs (AMD EPYC).", "r²SCAN single point with band energies, 2 runs (16 atoms, bands at 1 k-point): 9 s (24 k-points) and 12 s (36 k-points) on 4 vCPUs (AMD EPYC).", "HSE06 single point with band energies (16 atoms, 36 k-points, bands at 1 k-point): 3.2 min on 16 vCPUs (Intel Xeon).", "HSE06 single point (32 atoms, 4 k-points, cell with vacuum): 4.7 min on 16 vCPUs (Intel Xeon).", "HSE06 single point (96 atoms, 2 k-points, cell with vacuum): 27 min on 32 vCPUs (Intel Xeon).", "Together these used 61 vCPU-hours.", "These runs were for 6 cuts of its faces together."]}}